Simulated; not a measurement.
{"fragment": "F2", "formula": "F2", "face": "C54-TiSi₂(111)", "about": "Part of a network of reactions for the thermal atomic layer deposition of TiSi2 on itself. The slab was cut from the crystal at rev-vdW-DF2's lattice (a = 4.805, b = 8.267, c = 8.541 Å), and is 6.9 Å thick, with its lowest 42% of atoms held and Si outermost. In rev-vdW-DF2 it had the lowest surface energy of 26 endings of 9 low-index faces that aren't polar, each in its smallest cell, at chemical potentials midway between those of the film's equilibria with its two neighbouring solids. In rev-vdW-DF2's tests of this slab with Cl, CO and an adatom, a finer k-mesh than the energies' moved an energy of adsorption by up to 0.01 eV (1.1%), a wider cell (where the site was the same) by 0.006 eV (0.5%), and more held layers by 0.04 eV (3.5%), where the percentages are of those energies' mean size. The film is taken to be this form of the crystal, though it may grow in another, or be amorphous.", "method": "Plane-wave PAW DFT. rev-vdW-DF2 made the structures and vibrations, from starts that learned potentials proposed, and r²SCAN+rVV10, optB88-vdW and RPBE are single points on those structures. optB88-vdW is close kin to rev-vdW-DF2, so their agreement shows little, and RPBE has no dispersion, so it binds large fragments too weakly. A star marks what is adsorbed. Each fragment is alone in its cell on a clean face, where a film that grows is crowded and rough. Energies are electronic, with no zero-point energy unless they say so. The slab is Ti24Si48, with its lowest 30 atoms held, in a cell of 1.36 nm² by 22.5 Å, with a dipole correction. Its k-mesh is 2×2 shifted for structures and 3×3 for energies, which are extrapolated from a Gaussian smearing of 0.2 eV. Each energy had a search for lower electronic states. rev-vdW-DF2's also tested for a magnet, and the other methods have spin only where it found one. Free molecules and solids were relaxed in rev-vdW-DF2 too, in cells and meshes of their own, and each method has one cutoff for them and the slab. Atoms count as bonded within 1.22 times the sum of their covalent radii plus 0.1 Å, and hollows of different stacking aren't told apart. Wavenumbers are with the slab held still, so by the reduced mass the stretch of a bond to one of its atoms is too low, by up to about half where that atom is much the lighter.", "search": "The learned potential PET-MAD relaxed 40 starts, which were made by docking it at random sites. Another learned potential relaxed 48 more starts. DFT relaxed 4 of the proposed structures.", "known_errors": ["Against 9 binding energies of H, O and small molecules on Ru, Rh and Ir, derived from measurements, the mean absolute error was 0.33 eV (29% of the mean size) in rev-vdW-DF2, 0.49 (43%) in r²SCAN+rVV10, 0.33 (29%) in optB88-vdW and 0.29 (25%) in RPBE. In rev-vdW-DF2, all of them were too strong. RPBE's error is mostly that of NH₃ and two alkanes, which it binds too weakly or not at all. In rev-vdW-DF2, 7 differences between them of over 0.2 eV (0.61 on average) were 25% off, and 100% had the right sign. So rev-vdW-DF2 missed our pass mark (0.2 eV and 25%, with differences under 50% off and 85% right in sign). Trends between faces are barely tested. No measured case had a halogen, a precursor or a large ligand, or was on Mo or a compound.", "A random 75 early fragments were searched again, about three times as hard and from another seed. In rev-vdW-DF2 that found a state over 0.1 eV lower (3% of a mean formation energy) in 6 of them, by at most 0.8 eV. The larger ones among them had had about 50 to 65 starts on PET-MAD, where later ones have 112."], "first_starts_that_became_something_else_on_PET-MAD": {"2 F*": 40}, "outcome": "No minimum was found in which it stays whole. In rev-vdW-DF2 the lowest of its starts relaxed to 2 F*.", "run_times": ["a search for a fragment's poses with the learned potential PET-MAD (74 atoms): 174 s on 16 vCPUs (AMD EPYC).", "relaxations with a learned potential, and not DFT (74 atoms): 9 s on one shared H100.", "rev-vdW-DF2 relaxation of a slab, 5 runs (72 to 74 atoms): 25 to 167 s each on 16 vCPUs (AMD EPYC, Intel Xeon).", "rev-vdW-DF2 single point on a slab, with a search for lower electronic states, 2 runs (72 atoms): 15 to 176 s each on 16 vCPUs (AMD EPYC).", "r²SCAN+rVV10 single point on a slab, with a search for lower electronic states (72 atoms): 68 s on 16 vCPUs (AMD EPYC).", "optB88-vdW single point on a slab, with a search for lower electronic states (72 atoms): 23 s on 16 vCPUs (AMD EPYC).", "RPBE single point on a slab, with a search for lower electronic states (72 atoms): 31 s on 16 vCPUs (AMD EPYC)."]}